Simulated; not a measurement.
{"formula": "LaFeAsO", "space_group": "P4/nmm", "property": "refractive index and optical absorption", "method": {"name": "r²SCAN by independent particles, moved to HSE06's gap, without excitons, local fields, phonons or spin–orbit coupling", "program": "The DFT code for HSE06 without symmetry, with its own PAW data, and the DFT code for the rest", "known_error": "We have no test on magnets, and in our tests on 54 other crystals with direct gaps over 1.2 eV, it missed the refractive index measured below the gap by 3% on average."}, "notes": ["HSE06 can hold up moments and open a false gap in a compound that is really a metal, as many with one d electron or a mixed valence are.", "The onsets share the error of HSE06's gap. In our tests on 44 magnetic insulators of 3d metals, HSE06 missed the measured gap, mostly an edge of absorption, by 0.7 eV on average, and was usually too wide.", "The remaining notes are on the crystal's structure and ground state.", "In square sheets of Fe in tetrahedra, r²SCAN gives moments that are too large, and often a gap. Real crystals with such sheets are mostly metals, with smaller moments or, as in FeSe and LiFeAs, no magnetic order.", "r²SCAN can choose the wrong magnetic order, or give one to a crystal that really has none."], "caution": "Some of these results are doubtful; see the notes after them.", "structure": {"origin_choice": 2, "cell": {"a": 4.06, "c": 8.882}, "sites": [["La", "2c", 0.25, 0.25, 0.3617], ["Fe", "2a", 0.75, 0.25, 0], ["As", "2c", 0.25, 0.25, 0.8454], ["O", "2b", 0.75, 0.25, 0.5]], "relaxed_in": "r²SCAN", "starting_structure": "a measured one from the Crystallography Open Database"}, "values": {"refractive_index_at_long_wavelengths": 3.19, "electronic_permittivity": 10.3, "refractive_index_at_589_nm": 4.17, "refractive_index_at_589_nm_by_polarisation": {"across c": 4.73, "along c": 3.1}, "birefringence_at_long_wavelengths": 0.736, "birefringence_at_589_nm": 2.166, "abbe_number": null, "onset_of_direct_absorption_at_1_per_μm_eV": 1.32, "onset_above_band_gap_eV": 0.0, "onset_of_direct_absorption_at_10_per_μm_eV": 2.06, "direct_absorption_at_589_nm_per_μm": 14, "efficiency_of_an_ideal_solar_cell_0.5_μm_thick_by_direct_absorption_percent": 33.1}, "ground_state": {"method": "r²SCAN", "program": "dft", "energy_above_hull_meV_per_atom": 0, "magnetic_order": "antiferromagnetic"}, "notes_on_the_results": {"notes": ["Every transition is moved up by 0.72 eV, which makes the least direct gap 1.32 eV, as in HSE06. That is also its band gap. The spectrum's run in the DFT code moved the transitions up by 0.57 eV, and our own script moved them from there to HSE06's direct gap, keeping their dipoles and finding the change in ε₁ by the Kramers–Kronig relation.", "Those HSE06 gaps are of the lowest state from five starts without symmetry, on the same structure, which wasn't relaxed in that state. The spectrum's shape is still that of r²SCAN's own state, whose orbitals may be filled another way, so it's less sure than usual, above all near the edge.", "The transition across r²SCAN's least direct gap is weak: its Kane energy 2|p|²/m is 0.26 eV, as a mean over polarisations (0.39 across c and 0.00 along c). The first transition at that point whose mean Kane energy is 1 eV or more lies 2.00 eV higher.", "Some polarisation reaches 1 per μm at 1.32 eV, and at 1.79 eV all of them do, a spread of 0.48 eV. By axis, it is first reached at 1.32 eV across c and 1.79 eV along c.", "Up to 8 eV, the mean ε₂, smoothed, has peaks of 13 at 2.5 eV, 6.6 at 3.9 eV and 7.4 at 5.7 eV.", "Light of 589 nm lies above the direct gap, so the index there is the real part of a complex one, which we haven't tested and which can change fast with the wavelength. The mean index rises by 0.0025 from 656 to 486 nm, for an Abbe number of 1279.7, which doesn't count, since the crystal absorbs at or near those wavelengths.", "The mean indices, the absorption, its onsets and the efficiency are from n and k averaged over the three principal polarisations, whose permittivities are the eigenvalues of the complex tensor. The electronic permittivity is the mean of those eigenvalues in the static limit, and so needn't be the mean index squared. At 589 nm the three polarisations have indices of 3.10, 4.14 and 5.27, and coefficients 4πk/λ of 4.4, 15 and 23 per μm. The calculated state has less symmetry than the space group, so the principal polarisations aren't those that the space group singles out, and this spectrum is that of one domain. A figure across c is from ε averaged over that plane. The onsets that are given for single polarisations are for linear ones, which needn't be these. Where the polarisations differ much, a real film or powder can be far from their mean, depending on its grains' size and orientation.", "Sunlight (AM1.5G) offers 35.5 mA/cm² above the band gap of 1.32 eV, of which a film 500 nm thick on a mirror, with no reflection at its front, absorbs 35.3. With only the radiative loss of a perfect absorber with that gap, a film's efficiency would be 33.1%. That is as uncertain as the absorption near the edge.", "The shift exceeds the gap that it corrects, so the strength of the absorption near the edge is uncertain. Where that absorption is strong, the index is uncertain too, even at long wavelengths. In a magnet one shift for all transitions is crude, and those within an ion's own shell, which colour many such crystals, are missing. Its magnetic order, with its orbitals, has less symmetry than the given structure, and so adds to any difference between polarisations. Domains, or warmth, would average that part out. r²SCAN misplaces the f levels of La, so the transitions from or to them are unreliable.", "The order of its spins splits polarisations that the given structure makes alike, so the spread of the onsets is unsure, and the birefringence may owe something to that order.", "The remaining notes are on the crystal's structure and ground state.", "In its magnetic order, a distortion strains the crystal by up to 1.1%, which is averaged out in the structure that is given."]}, "run_times": {"this_property": ["HSE06 single point with band energies (16 atoms, 32 k-points, bands at 3 k-points, spin-polarised): 8.0 min on 16 vCPUs (Intel Xeon).", "HSE06 single point with band energies (16 atoms, 32 k-points, spin-polarised, from the usual start, bands at 3 k-points): 3.0 min on 16 vCPUs (Intel Xeon).", "HSE06 search for a lower state (16 atoms, 32 k-points, spin-polarised, without symmetry, with all 5 starts and their SCFs on moved atoms, bands at 7 k-points): 46 min on 16 vCPUs (Intel Xeon).", "r²SCAN single point with independent-particle optics, 2 runs (16 atoms, 147 k-points, spin-polarised): 55 s (1 k-point for the optics, 91 empty bands) and 16 min (126 empty bands) on 16 vCPUs (Intel Xeon).", "Together these used 20 vCPU-hours.", "Of these, the runs added for an absorption spectrum used 4.5 vCPU-hours."]}}